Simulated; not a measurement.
{"formula": "Na2LaPuSe4", "space_group": "P2/m", "property": "relaxed structure and formation energy", "method": {"name": "r²SCAN+rVV10", "program": "dft", "known_error": "On compounds of Pa to Cm in our tests, with or without rVV10, it missed over 50 measured formation enthalpies by 0.07 to 0.08 eV per atom and 147 volumes by 2.2% on average."}, "notes": ["A learned potential took the relaxation's first steps, and DFT finished it. No distortion of lower symmetry was looked for, except any that an order of spins or orbitals brings, so the crystal may be unstable against one.", "The values with spin–orbit coupling rest on a further run, with no atom moved and the spins started along c. All the others leave it out. With Pa to Cm we haven't tested the coupling's effect on the formation energy against measurement, and it can differ much between functionals and between programs.", "The hull is built from a list of measured and predicted phases of these elements, in the same method. Most of those were relaxed by a learned potential and then loosely by DFT, which in a few left the potential's cell as it was.", "In our tests the cohesive energies of Th to Cm missed by up to 1 eV per atom.", "The density takes Pu's mass number as 244.", "A label such as Na1 counts that element's sites, in the structure's order.", "The formation energy is relative to bcc Na, double hcp La, distorted δ-Pu (not its usual form, antiferromagnetic in r²SCAN+rVV10, unlike the real metal) and trigonal Se.", "Our list of phases has no other structure of this formula, so none was compared.", "A partly filled 5f shell has several states in r²SCAN, and a calculation can end in one that is up to 0.1 eV per atom above the lowest, with another gap and another ranking of the magnetic orders.", "The moments on plutonium are the spins alone, without the orbital moment, which opposes the spin and is usually as large or larger. The real moments on plutonium, and their order, may be quite different, or they may vanish. With five 5f electrons plutonium's real moment is about 1 μB at most, and with six it is zero, so a larger spin here doesn't mean a larger real moment.", "Plutonium has no stable isotope, so this crystal is radioactive.", "With spin–orbit coupling a gap in r²SCAN+rVV10 is usually too narrow, so it needn't be nearer the real one than the gap without.", "r²SCAN+rVV10 can choose the wrong magnetic order, or give one to a crystal that really has none."], "caution": "Some of these results are doubtful; see the notes after them.", "structure": {"cell": {"a": 7.265, "b": 4.306, "c": 7.41, "beta": 110.04}, "sites": [["Na", "1a", 0, 0, 0], ["Na", "1f", 0, 0.5, 0.5], ["La", "1e", 0.5, 0.5, 0], ["Pu", "1g", 0.5, 0, 0.5], ["Se", "2m", 0.2587, 0, 0.7468], ["Se", "2n", 0.2624, 0.5, 0.2605]], "relaxed_in": "r²SCAN+rVV10", "before_relaxation": {"source": "a calculated one from the Alexandria database", "space_group": "P2/m", "cell": {"a": 7.385, "b": 4.306, "c": 7.468, "beta": 109.89}, "sites": [["Na", "1a", 0, 0, 0], ["Na", "1f", 0, 0.5, 0.5], ["La", "1e", 0.5, 0.5, 0], ["Pu", "1g", 0.5, 0, 0.5], ["Se", "2m", 0.2627, 0, 0.7474], ["Se", "2n", 0.2692, 0.5, 0.2643]]}}, "values": {"formation_energy_eV_per_atom": -1.886, "energy_above_hull_meV_per_atom": 2, "cohesive_energy_eV_per_atom": 4.51, "band_gap_eV": 0.99, "gap_is_direct": false, "least_direct_gap_eV": 1.02, "density_g_per_cm3": 5.68, "volume_Å3_per_atom": 27.22, "magnetic_order": "antiferromagnetic", "kind_of_order_is_decided_in_this_method": false, "net_moment_μB_per_formula_unit": 0.0, "formation_energy_with_spin_orbit_eV_per_atom": -1.875, "band_gap_with_spin_orbit_eV": 0.79, "dimensions_of_bonding": 3, "is_polar": false, "nearest_neighbours_Å": {"Pu–Se": 2.93, "La–Se": 3.0, "Na–Se": 3.02}, "neighbours": {"Na1": "6 Se at 3.08 Å [NaSe₆ octahedron]", "Na2": "6 Se (2 at 3.02 and 4 at 3.03 Å) [NaSe₆ octahedron]", "La": "6 Se at 3.00 Å [LaSe₆ octahedron, angles 87 to 93°]", "Pu": "6 Se (2 at 2.93 and 4 at 2.94 Å) [PuSe₆ octahedron, angles 86 to 94°]", "Se1": "1 Pu at 2.93 Å, 2 La at 3.00 Å and 3 Na (2 at 3.03 and 1 at 3.08 Å)", "Se2": "2 Pu at 2.94 Å, 1 La at 3.00 Å and 3 Na (1 at 3.02 and 2 at 3.08 Å)"}, "lowest_mixture_of_other_formulas": [{"formula": "NaLaSe2", "space_group": "R-3m", "share_of_atoms": 0.5, "formation_energy_eV_per_atom": -2.013, "structure_is_from": "the Materials Project"}, {"formula": "NaPuSe2", "space_group": "R-3m", "share_of_atoms": 0.5, "formation_energy_eV_per_atom": -1.763, "structure_is_by_analogy": true}], "energy_above_that_mixture_meV_per_atom": 2}, "notes_on_the_results": {"notes": ["Through its 6 Se, Na1 shares edges with 6 Na, 4 La and 2 Pu, and corners with 6 Pu. Through its 6 Se, Na2 shares edges with 6 Na, 2 La and 4 Pu, and corners with 6 La. Through its 6 Se, La shares edges with 6 Na, 2 La and 4 Pu, and corners with 6 Na. Through its 6 Se, Pu shares edges with 6 Na, 4 La and 2 Pu, and corners with 6 Na.", "The magnetic order is undecided, since the lowest states are too close to rank with confidence.", "The gap depends on the order: in r²SCAN+rVV10 and on the same k-points, another state, with a net moment of 5.0 μB per formula unit, has a gap that is 0.30 eV narrower.", "Its gap is called direct or indirect in the zone of the magnetic cell, which is twice as large as the crystal's primitive cell and folds its bands. r²SCAN puts the filled 5f levels of plutonium too high and the empty ones too low, so the real gap may be much wider than r²SCAN's."]}, "run_times": {"relaxation_and_ground_state": ["The learned potential PET-OMat, first guess at the structure, which DFT may not use (8 atoms): 10 s on 4 vCPUs (AMD EPYC).", "r²SCAN+rVV10 single point, 6 runs (8 atoms, spin-polarised): from 23 s (60 k-points, light settings) to 2.0 min (48 k-points) on 4 vCPUs, summing to 5.8 min.", "r²SCAN+rVV10 single point, 11 runs (spin-polarised): from 10 s (16 atoms, 3×3×3 k-mesh, light settings) to 78 s (8 atoms, 256 k-points) on 16 vCPUs, summing to 6.4 min.", "r²SCAN+rVV10 relaxation (8 atoms, 96 k-points, spin-polarised, 6 steps): 91 s on 16 vCPUs (Intel Xeon).", "r²SCAN+rVV10 single point with band energies, 3 runs (16 atoms, spin-polarised): from 48 s (105 k-points, bands at 106 k-points) to 1.9 min (105 k-points, bands at 27 k-points) on 16 vCPUs, summing to 3.6 min.", "r²SCAN+rVV10+SOC single point with band energies, 2 runs (16 atoms, 30 k-points): 2.5 min (bands at 10 k-points) and 31 min (with a search for the band edges over many further k-points) on 16 vCPUs.", "Together these used 12 vCPU-hours."]}}